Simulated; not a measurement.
{"formula": "ZrRh4Zn2Ga", "space_group": "P4/mmm", "property": "electric field gradients and quadrupole couplings", "method": {"name": "r²SCAN", "program": "dft", "known_error": "In our tests on 74 crystals, 83 quadrupole couplings of various elements lay typically 10% from the measured ones, and within 25% four times in five, though small ones can be far off."}, "notes": ["The gradients are for atoms at rest. Vzz is the tensor's principal value of largest size. A coupling is the size of eQVzz/h, for the isotope's tabulated quadrupole moment Q (Stone, IAEA, INDC(NDS)-0833, 2021). A site's number counts its element's sites in the structure's order."], "caution": "Some of these results are doubtful; see the notes after them.", "structure": {"cell": {"a": 4.293, "c": 6.212}, "sites": [["Zr", "1a", 0, 0, 0], ["Rh", "4i", 0, 0.5, 0.2639], ["Zn", "1b", 0, 0, 0.5], ["Zn", "1c", 0.5, 0.5, 0], ["Ga", "1d", 0.5, 0.5, 0.5]], "relaxed_in": "r²SCAN", "starting_structure": "a calculated one from the Open Quantum Materials Database"}, "values": {"sites": {"Zr": {"Vzz_1e21_V_per_m2": 0.95, "asymmetry": 0.0, "isotope": "91Zr", "quadrupole_coupling_size_MHz": 4.04, "highest_NQR_line_MHz": 1.21}, "Rh": {"Vzz_1e21_V_per_m2": -2.41, "asymmetry": 0.1}, "Zn1": {"Vzz_1e21_V_per_m2": -1.38, "asymmetry": 0.0, "isotope": "67Zn", "quadrupole_coupling_size_MHz": 4.06, "highest_NQR_line_MHz": 1.22}, "Zn2": {"Vzz_1e21_V_per_m2": 1.65, "asymmetry": 0.0, "isotope": "67Zn", "quadrupole_coupling_size_MHz": 4.87, "highest_NQR_line_MHz": 1.46}, "Ga": {"Vzz_1e21_V_per_m2": 0.27, "asymmetry": 0.0, "Vzz_axis": "along c", "isotope": "69Ga", "quadrupole_coupling_size_MHz": 1.11, "highest_NQR_line_MHz": 0.555}}}, "ground_state": {"method": "r²SCAN", "program": "dft", "energy_above_hull_meV_per_atom": 0, "magnetic_order": "none"}, "notes_on_the_results": {"notes": ["At Ga, a coarser mesh of k-points changes the gradient by 5%.", "By Löwdin's projections, Ga's p orbital along the axis of Vzz holds 0.85 electrons, and the two across it 0.87 each on average. These counts move charge from anions to cations, so they compare only between sites with like neighbours, and to about 0.03 electron. In our tests an imbalance of under 0.2 electron followed the gradient poorly.", "At Zr, Rh, Zn1 and Zn2, a coarser mesh of k-points may change the gradient by up to a quarter, or by 0.04 × 10²¹ V/m² where it is small."]}, "run_times": {"this_property": ["r²SCAN single point with electric field gradients (8 atoms, 3,528 k-points): 20 s on 16 vCPUs (AMD EPYC).", "r²SCAN single point with electric field gradients (8 atoms, 1,620 k-points): 31 s on 4 vCPUs (AMD EPYC).", "r²SCAN single point (8 atoms, 768 k-points): 24 s on 4 vCPUs (AMD EPYC).", "Together these used 9.0 vCPU-minutes."]}}